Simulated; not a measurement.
{"formula": "MnC2O4·2H2O", "space_group": "C2/c", "property": "magnetocrystalline anisotropy and orbital moments", "method": {"name": "r²SCAN with spin–orbit coupling, in the projected form, by second variation", "program": "dft", "known_error": "On insulators with first-row d³ or high-spin d⁵ ions in our tests, it missed the measured anisotropy by up to 0.35 meV per magnetic atom. On eight of those in the DFT code, second variation missed by up to 0.13 meV, which was half of that crystal's measured value, and gave the wrong sign for one with a tiny anisotropy. r²SCAN has no unique form for spins that can tilt. On 60 random magnets with small cells, in the DFT code but with older PAW data and coarser k-meshes, the spin–orbit part in its multicollinear form, which we trust less, differed from the projected form's by a median of 21%, and had the other sign for 6. In the projected form, second variation came within 10% of self-consistent runs for 56 of the 58 of those that had both."}, "notes": ["In the calculated order, spins are opposed in half of the Mn–Mn pairs at 4.72 Å and in all at 5.32 Å. The real crystal's pattern can be another.", "Spin–orbit coupling is added to the collinear state by second variation. In r²SCAN the spin moments within atomic spheres are Mn ±4.26 μB. This calculation leaves out the U, so its moments and gap differ from the ground state's. Without spin–orbit coupling, and on a rough k-mesh, the gap is about 2.0 eV.", "The anisotropy is for 0 K, and includes the dipolar energy.", "The remaining notes are on the crystal's structure and ground state.", "In our tests on oxides of divalent Mn or Ni, the gap in r²SCAN with a U was mostly too narrow, by up to 1.8 eV.", "r²SCAN+U+rVV10 can choose the wrong magnetic order, or give one to a crystal that really has none."], "caution": "Some of these results are doubtful; see the notes after them.", "values": {"anisotropy_constant_MJ_per_m3": 0.022, "anisotropy_energy_meV_per_magnetic_atom": 0.017, "easy_axis": "[1 0.81 −0.15]", "hard_axis": "[0.67 −0.64 1]", "direction_is_clear_of_the_known_error": false}, "structure": {"cell": {"a": 11.062, "b": 5.664, "c": 9.366, "beta": 124.23}, "sites": [["Mn", "4e", 0, 0.0549, 0.25], ["H", "8f", 0.1774, 0.1636, 0.1474], ["H", "8f", 0.2236, 0.3822, 0.6508], ["C", "8f", 0.0513, 0.444, 0.8503], ["O", "8f", 0.0884, 0.3589, 0.4245], ["O", "8f", 0.0892, 0.2464, 0.9229], ["O", "8f", 0.1929, 0.0577, 0.2388]], "relaxed_in": "r²SCAN+U+rVV10 (U = 1.7 eV on Mn)", "starting_structure": "a measured one from the Crystallography Open Database"}, "ground_state": {"method": "r²SCAN+U+rVV10", "program": "dft", "energy_above_hull_meV_per_atom": 49, "magnetic_order": "antiferromagnetic"}, "notes_on_the_results": {"notes": ["The easiest direction comes out as [1 0.81 −0.15]. Spins along [0.03 1 0.41] cost 0.0167 meV per magnetic atom more, and along [0.67 −0.64 1], the hardest, 0.0265. The barrier between the first two is K = 0.0220 MJ/m³. K is less than semilocal functionals usually miss by in an insulator, so which direction is easier isn't settled. The order has less symmetry than the crystal, and this is for the domain whose spins are reversed by the shortest step along [1 −1 0] and kept by that along [110].", "In meV per magnetic atom, the energy along [0.03 1 0.41] less that along [1 0.81 −0.15] is made of +0.0039 from spin–orbit coupling in second variation and +0.0128 from the dipolar fields between the atoms (without a sample's shape). Half the change in each element's spin–orbit energy is Mn +0.0022, H +0.0000, C −0.0008, O +0.0024. That splits what two elements cause together equally between them, and would add up to the first part if second order were exact.", "Orbital moments projected on orthogonalised (Löwdin) atomic orbitals are all under 0.002 μB.", "The dipolar part is summed over the spin density of the run without spin–orbit coupling. It leaves out each atom's field on itself, taking an atom to be all the points that lie nearest to it. With touching spheres as the atoms, it would be +0.0146 meV per magnetic atom, in place of +0.0128.", "In its projected form, r²SCAN sees the spin density only along the direction that is being tested, so a tilt of the spins away from that direction has no exchange field.", "The finest k-mesh has 160 points, with a smearing of 0.05 eV. The directions are compared by their free energies at that smearing. The PAW data and the cutoff, of 594 eV, are the defaults of the DFT code.", "The remaining notes are on the crystal's structure and ground state.", "Its volume ends 7% smaller than in the measured structure from which it began. The calculation leaves out thermal and zero-point expansion."]}, "run_times": {"this_property": ["r²SCAN single point (52 atoms, 20 k-points, spin-polarised): 23 s on 8 vCPUs (Intel Xeon).", "NumPy and SciPy, dipolar sum over the spin density: 40 s on 8 vCPUs (Intel Xeon).", "r²SCAN single point with force-theorem magnetic anisotropy, continued from the converged state, 2 runs (52 atoms, 20 k-points, spin-polarised): 1.9 min and 7.1 min (160-point k-mesh for the non-self-consistent bands) on 8 vCPUs (Intel Xeon).", "Together these used 80 vCPU-minutes."]}}